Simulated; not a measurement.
{"formula": "MgF2", "space_group": "Pa-3", "property": "band gap", "method": {"name": "HSE06, without phonons or spin–orbit coupling, but for the values that name the coupling", "program": "dft"}, "notes": ["The remaining notes are on the crystal's structure and ground state.", "A real form can lie above another if it is made at high pressure or temperature. DFT can also misrank two forms, as r²SCAN puts rutile above anatase, and hcp Co above bcc."], "structure": {"cell": {"a": 4.936}, "sites": [["Mg", "4a", 0, 0, 0], ["F", "8c", 0.341, 0.341, 0.341]], "relaxed_in": "r²SCAN", "starting_structure": "a calculated one from the Materials Project"}, "values": {"band_gap_eV": 9.39, "gap_type": "direct", "valence_top_at": "Γ", "conduction_bottom_at": "Γ", "least_direct_gap_eV": 9.39, "band_gap_with_spin_orbit_eV": 9.38}, "measured": ["Measured on MgF2 (P42/mnm): band gap 12.2 eV.", "Measured on MgF2 (P42/mnm): optical gap 11.8 eV (single crystal, approximate one-photon absorption edge)."], "ground_state": {"method": "r²SCAN", "program": "dft", "energy_above_hull_meV_per_atom": 57, "band_gap_eV": 8.03, "magnetic_order": "none"}, "notes_on_the_results": {"notes": ["The gap with spin–orbit coupling is HSE06's, less the 0.01 eV that the coupling takes from the gap in r²SCAN on this structure.", "The remaining notes are on the crystal's structure and ground state.", "The crystal lies 57 meV per atom above another structure of this formula, one from the Materials Project in space group P4_2/mnm."], "on_the_method": {"known_error": "In our tests on 19 halides to which it gave over 6 eV, HSE06 was 2 eV narrower than the measured gap on average."}}, "run_times": {"this_property": ["HSE06 single point with band energies (12 atoms, 54 k-points, bands at 2 k-points): 11 s on 16 vCPUs (AMD EPYC).", "r²SCAN+SOC single point with band energies (12 atoms, 5×5×5 k-mesh, with a search for the band edges over many further k-points): 5 s on 16 vCPUs (AMD EPYC).", "Together these used 4.3 vCPU-minutes.", "Of these, the runs added for a study of the band edges with spin–orbit coupling (methods run: r²SCAN+SOC) used 80 vCPU-seconds.", "A calculation may also rest on runs that weren't added for it."]}}